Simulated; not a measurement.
{"formula": "Ba2ScTaS6", "space_group": "R-3m", "property": "band gap", "method": {"name": "HSE06, without phonons or spin–orbit coupling, but for the values that name the coupling", "program": "dft", "known_error": "In our tests on 27 semiconductors to which it gave under 1 eV, HSE06 missed the measured gap by 0.2 eV on average."}, "notes": ["The change that spin–orbit coupling makes to the gap is from HSE06 made self-consistent with it."], "values": {"band_gap_eV": 0.89, "gap_type": "direct", "valence_top_at": "Γ", "conduction_bottom_at": "Γ", "least_direct_gap_eV": 0.89, "band_gap_with_spin_orbit_eV": 0.88, "least_direct_gap_with_spin_orbit_eV": 0.88}, "structure": {"cell": {"a": 6.947, "c": 35.265}, "sites": [["Ba", "6c", 0, 0, 0.1275], ["Ba", "6c", 0, 0, 0.292], ["Sc", "6c", 0, 0, 0.4127], ["Ta", "3a", 0, 0, 0], ["Ta", "3b", 0, 0, 0.5], ["S", "18h", 0.1629, 0.8371, 0.0398], ["S", "18h", 0.165, 0.835, 0.4591]], "relaxed_in": "r²SCAN", "starting_structure": "a calculated one from the Alexandria database"}, "ground_state": {"method": "r²SCAN", "program": "dft", "energy_above_hull_meV_per_atom": 39, "band_gap_eV": 0.44, "band_gap_with_spin_orbit_eV": 0.43, "magnetic_order": "none"}, "run_times": {"this_property": ["HSE06 single point, 3 runs (20 atoms): from 16 s (16 k-points) to 30 s (32 k-points) on 16 vCPUs (AMD EPYC), summing to 74 s.", "HSE06+SOC single point (20 atoms, 16 k-points): 1.8 min on 16 vCPUs (AMD EPYC).", "Together these used 48 vCPU-minutes."]}}